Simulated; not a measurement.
{"formula": "ScPtSi", "space_group": "Pnma", "property": "Bader charges", "method": {"name": "r²SCAN, with Bader's analysis of the density", "program": "our DFT code", "known_error": "In our tests on over 100 crystals, our DFT code's and VASP's mean charges of an element differed by 0.01 e in the median, and by about 0.3 e at most, in perchlorates, where our DFT code's match a calculation with all the electrons."}, "notes": ["A Bader charge is not an oxidation state: in a salt it's usually smaller, and in an alloy it also counts how the atoms share the space.", "Our own script averages the atoms' charges, and gives any maximum of the density on a bond between two like atoms of a non-metal or metalloid to those atoms.", "Electrons between the atoms, as in an electride, count as an atom's unless the density has a maximum there.", "The values leave out spin–orbit coupling."], "values": {"mean_charges_e": {"Sc": 1.66, "Pt": -2.01, "Si": 0.35}, "mean_basin_volumes_Å3": {"Sc": 10.5, "Pt": 25.0, "Si": 14.1}}, "structure": {"cell": {"a": 6.61, "b": 4.138, "c": 7.27}, "sites": [["Sc", "4c", 0.0023, 0.25, 0.2011], ["Pt", "4c", 0.2995, 0.25, 0.9159], ["Si", "4c", 0.1912, 0.25, 0.5923]], "relaxed_in": "r²SCAN", "starting_structure": "a calculated one from the Materials Project"}, "ground_state": {"method": "r²SCAN", "program": "our DFT code", "energy_above_hull_meV_per_atom": 0, "magnetic_order": "none"}, "run_times": {"this_property": ["Our DFT code, r²SCAN single point with Bader charges (12 atoms, 450 k-points): 22 s on 4 vCPUs (AMD EPYC)."]}}